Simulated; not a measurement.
{"formula": "CaLaAgSe2S", "space_group": "Cmcm", "property": "refractive index and optical absorption", "method": {"name": "r²SCAN+rVV10 by independent particles, moved to HSE06's gap, without excitons, local fields, phonons or spin–orbit coupling", "program": "dft", "known_error": "In our tests on 54 crystals with direct gaps over 1.2 eV, it missed the refractive index measured below the gap by 3% on average, while Abbe numbers were about a quarter too high, and absorption near the edge was often only half the measured."}, "notes": ["r²SCAN+rVV10 misplaces the f levels of La, so the transitions from or to them are unreliable.", "The onsets share the error of HSE06's gap. In our tests on 80 compounds of Cu or Ag, HSE06 missed the measured gap by 0.35 eV on average, and was usually too narrow.", "Coordinates of k are in the reciprocal axes of the conventional cell.", "The remaining notes are on the crystal's structure and ground state.", "r²SCAN+rVV10 puts Cu's and Ag's filled d levels too high, so such a compound's gap is typically 0.6 to 1.1 eV too narrow, and can close."], "structure": {"cell": {"a": 4.146, "b": 13.298, "c": 10.811}, "sites": [["Ag", "4c", 0, 0.4811, 0.25], ["Ca", "4c", 0, 0.7461, 0.25], ["La", "4a", 0, 0, 0], ["Se", "8f", 0, 0.3483, 0.072], ["S", "4c", 0, 0.0948, 0.25]], "relaxed_in": "r²SCAN+rVV10", "starting_structure": "a calculated one from the Open Quantum Materials Database"}, "values": {"refractive_index_at_long_wavelengths": 2.6, "electronic_permittivity": 6.77, "refractive_index_at_589_nm": 2.83, "refractive_index_at_589_nm_by_polarisation": {"along a": 2.84, "along b": 2.87, "along c": 2.78}, "birefringence_at_long_wavelengths": 0.06, "birefringence_at_589_nm": 0.088, "abbe_number": null, "onset_of_direct_absorption_at_1_per_μm_eV": 2.7, "onset_above_band_gap_eV": 0.52, "onset_of_direct_absorption_at_10_per_μm_eV": 3.24, "direct_absorption_at_589_nm_per_μm": 0, "efficiency_of_an_ideal_solar_cell_0.5_μm_thick_by_direct_absorption_percent": 7.8}, "ground_state": {"method": "r²SCAN+rVV10", "program": "dft", "energy_above_hull_meV_per_atom": 96, "magnetic_order": "none"}, "notes_on_the_results": {"notes": ["Every transition is moved up by 0.43 eV, which makes the least direct gap 2.50 eV, as in HSE06. The band gap in HSE06 is 2.18 eV, and without phonons nothing is absorbed between the two.", "The transition across r²SCAN+rVV10's least direct gap, at a point near k = (0, 0.5, 0), is weak: its Kane energy 2|p|²/m is 0.18 eV, as a mean over polarisations (0.00 along a, 0.00 along b and 0.53 along c). The first transition at that point whose mean Kane energy is 1 eV or more lies 0.97 eV higher.", "Some polarisation reaches 1 per μm at 2.55 eV, and at 2.75 eV all of them do, a spread of 0.20 eV. By axis, it is first reached at 2.75 eV along a, 2.68 eV along b and 2.55 eV along c.", "Up to 9 eV, the mean ε₂, smoothed by 0.1 eV, has a peak of 9.3 at 4.2 eV.", "The mean index rises by 0.2422 from 656 to 486 nm, for an Abbe number of 7.6, which doesn't count, since the crystal absorbs at or near those wavelengths.", "Sunlight (AM1.5G) offers 11.0 mA/cm² above the band gap of 2.18 eV, of which a film 500 nm thick on a mirror, with no reflection at its front, absorbs 4.6 by direct transitions. With only the radiative loss of a perfect absorber with that gap, a film's efficiency would be 7.8%. With so indirect a gap a real film also absorbs with a phonon's help, as silicon does, and could be far more efficient."]}, "run_times": {"this_property": ["HSE06 single point with band energies (12 atoms, 48 k-points, bands at 2 k-points): 28 s on 16 vCPUs (AMD EPYC).", "r²SCAN+rVV10 single point with independent-particle optics (12 atoms, 81 k-points, 167 bands, k·p interpolation between the k-points): 1.8 min on 4 vCPUs (AMD EPYC).", "r²SCAN+rVV10 single point with independent-particle optics (12 atoms, 81 k-points, 1 k-point for the optics, 56 empty bands): 34 s on 4 vCPUs (AMD EPYC).", "Together these used 17 vCPU-minutes."]}}